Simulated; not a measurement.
{"formula": "RbTlGa2Br8", "space_group": "R-3", "property": "refractive index and optical absorption", "method": {"name": "r²SCAN+rVV10 by independent particles, moved to HSE06's gap, without excitons, local fields, phonons or spin–orbit coupling", "program": "dft", "known_error": "In our tests on 54 crystals with direct gaps over 1.2 eV, it missed the refractive index measured below the gap by 3% on average, while Abbe numbers were about a quarter too high, and absorption near the edge was often only half the measured."}, "notes": ["If p, d or f levels of Tl form a band edge, spin–orbit coupling mixes them, which can brighten a weak or forbidden transition, though not one that parity forbids, and can shrink the spread between polarisations.", "The onsets rest on HSE06's gap, which is too narrow in such halides, and leave out excitons, which lower a real edge and so take back part of that error. In our tests on five, that gap lay from 1.5 eV under the measured edge of absorption to 0.3 above it.", "In our tests on five halides of Tl or Pb, HSE06's gap with the coupling was 0.4 to 1.0 eV narrower than the measured one.", "Coordinates of k are in the reciprocal axes of the conventional cell.", "The remaining notes are on the crystal's structure and ground state.", "Without spin–orbit coupling, the gap in r²SCAN+rVV10 of a halide of Tl or Pb is typically about 10% too narrow.", "With spin–orbit coupling a gap in r²SCAN+rVV10 is usually too narrow, so it needn't be nearer the real one than the gap without."], "caution": "Some of these results are doubtful; see the notes after them.", "structure": {"cell": {"a": 7.022, "c": 28.745}, "sites": [["Rb", "3a", 0, 0, 0], ["Tl", "3b", 0, 0, 0.5], ["Ga", "6c", 0, 0, 0.2583], ["Br", "6c", 0, 0, 0.3392], ["Br", "18f", 0.0082, 0.3991, 0.5642]], "relaxed_in": "r²SCAN+rVV10", "starting_structure": "a calculated one from the Alexandria database"}, "values": {"refractive_index_at_long_wavelengths": 1.85, "electronic_permittivity": 3.44, "refractive_index_at_589_nm": 1.9, "refractive_index_at_589_nm_by_polarisation": {"across c": 1.91, "along c": 1.89}, "birefringence_at_long_wavelengths": 0.016, "birefringence_at_589_nm": 0.02, "abbe_number": 25, "onset_of_direct_absorption_at_1_per_μm_eV": 4.59, "onset_above_band_gap_eV": 0.23, "onset_of_direct_absorption_at_10_per_μm_eV": 4.98, "direct_absorption_at_589_nm_per_μm": 0, "efficiency_of_an_ideal_solar_cell_0.5_μm_thick_by_direct_absorption_percent": 0.0}, "ground_state": {"method": "r²SCAN+rVV10", "program": "dft", "energy_above_hull_meV_per_atom": 13, "magnetic_order": "none"}, "notes_on_the_results": {"notes": ["Every transition is moved up by 0.63 eV, which makes the least direct gap 4.59 eV, as in HSE06. The band gap in HSE06 is 4.36 eV, and without phonons nothing is absorbed between the two.", "The transition across r²SCAN+rVV10's least direct gap, at a point near k = (0.05, 0.02, 1.5), is weak: its Kane energy 2|p|²/m is 0.69 eV, as a mean over polarisations (0.00 across c and 2.1 along c). The first transition at that point whose mean Kane energy is 1 eV or more lies 0.22 eV higher.", "Some polarisation reaches 1 per μm at 4.59 eV, and at 4.70 eV all of them do, a spread of 0.11 eV. By axis, it is first reached at 4.70 eV across c and 4.59 eV along c.", "Up to 12 eV, the mean ε₂, smoothed by 0.1 eV, has peaks of 3.8 at 6.0 eV, 4.4 at 7.5 eV, 5.0 at 8.8 eV and 4.1 at 10.0 eV.", "Spin–orbit coupling, which is left out, narrows the least direct gap by 0.14 eV, and may move the onsets by as much."]}, "run_times": {"this_property": ["HSE06 single point with band energies (12 atoms, 16 k-points, bands at 5 k-points): 23 s on 16 vCPUs (Intel Xeon).", "r²SCAN+rVV10 single point with independent-particle optics (12 atoms, 49 k-points, 123 bands, k·p interpolation between the k-points): 77 s on 4 vCPUs (Intel Xeon).", "r²SCAN+rVV10 single point with independent-particle optics (12 atoms, 49 k-points, 1 k-point for the optics, 34 empty bands): 55 s on 4 vCPUs (Intel Xeon).", "Together these used 15 vCPU-minutes."]}}